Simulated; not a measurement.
{"formula": "BaZn2Si2O7", "space_group": "Cmcm", "property": "large polarons", "method": {"name": "r²SCAN, by Fröhlich's model and Feynman's solution of it, from the band masses, the Born charges and the vibrations at Γ", "program": "dft", "known_error": "In our tests on six simple semiconductors and halides, the electrons' coupling lay within 20% of the value that follows from measurements in five (listed by Devreese, arXiv:cond-mat/0004497) and was half of it in CuCl (whose measured phonon we took from memory), and holes, edges of d or f bands and compounds of Pb, Bi or Po weren't tested."}, "notes": ["Masses are in electron masses, at the polar phonons' energy from each band edge, and α is the Fröhlich coupling. The model leaves out short-range forces, which can trap a carrier whatever its α.", "Here k is in the reciprocal vectors of the cell that is given.", "The remaining notes are on the crystal's structure and ground state.", "The gap in r²SCAN is typically 20 to 30% too narrow, by our tests."], "caution": "Some of these results are doubtful; see the notes after them.", "values": {"electron_frohlich_coupling": 2.86, "electron_polaron_binding_meV": 136, "electron_polaron_mass_m_e": 0.76, "hole_frohlich_coupling": 7.81, "hole_polaron_binding_meV": null, "hole_polaron_mass_m_e": null, "mean_longitudinal_polar_phonon_meV": 46}, "structure": {"cell": {"a": 12.96, "b": 7.838, "c": 6.625}, "sites": [["Ba", "4c", 0, 0.2335, 0.25], ["Zn", "8e", 0.2747, 0, 0], ["Si", "8g", 0.1187, 0.7962, 0.25], ["O", "4c", 0, 0.881, 0.25], ["O", "8g", 0.1929, 0.9663, 0.25], ["O", "16h", 0.1317, 0.3104, 0.5445]], "relaxed_in": "r²SCAN", "starting_structure": "a calculated one from the Materials Project"}, "ground_state": {"method": "r²SCAN", "program": "dft", "energy_above_hull_meV_per_atom": 0, "magnetic_order": "none"}, "notes_on_the_results": {"notes": ["ε∞ is 2.88 and ε₀ is 8.95, and 1/ε∞ − 1/ε₀, as a mean over directions, is 0.235. The longitudinal polar modes that screen most lie between 14 and 128 meV. One mean stands for them only roughly.", "Electrons, at Γ: the conductivity mass is 0.42, and α uses ⟨√m⟩² = 0.42. Summed over the polar modes, α is 2.86, and with a mean phonon of 46 meV the length √(ħ/2mω) is 14.1 Å. The polaron is bound by 136 meV, and its mass is 0.76.", "Holes, at the zone-boundary point k = (1, 0, 0): the conductivity mass is 2.7, and α uses ⟨√m⟩² = 3.1. Summed over the polar modes, α is 7.81, and with a mean phonon of 46 meV the length √(ħ/2mω) is 5.2 Å. The polaron is bound by 427 meV, and its mass is 190. With the band's anisotropy, the coupling is taken to add to the polaron's mass as α = 9.20 would in a round band. By direction and band, the masses run from about 1.3 to 5.8 or more, so one mass stands for them only roughly. The polaron's binding and mass count as no value, since so strongly coupled a carrier may well trap itself and hop, which a large polaron's model doesn't describe.", "The remaining notes are on the crystal's structure and ground state.", "The crystal's relaxation began in space group Cmc2_1 with 24 atoms in the primitive cell, and ended within 0.03 Å of the higher symmetry of space group Cmcm."]}, "run_times": {"this_property": ["r²SCAN DFPT Γ-point phonons, permittivity and Born charges with their ground state (24 atoms, 36 k-points, 36-point k-mesh for the density and further k-points of its own for the field's response): 44 s on 16 vCPUs (AMD EPYC).", "r²SCAN single point with band energies, 2 runs (24 atoms, 36 k-points, bands at 56 k-points): 9 to 10 s each on 16 vCPUs (AMD EPYC).", "Together these used 17 vCPU-minutes."]}}